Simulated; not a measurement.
{"formula": "Ag2CuAsS4", "space_group": "I-4", "property": "surface energy and band edges", "of": {"face": "(0 0 1)", "terminations": ["Ag (out of AgCu), with 2 S at 1.29 Å beneath it as cut", "Cu (out of AgCu), with 2 S at 1.29 Å beneath it as cut"]}, "method": {"name": "r²SCAN on a slab, with HSE06 for the band edges that are marked so", "program": "dft", "known_error": "In our tests on ten faces, ionisation energies were on average 0.4 eV off in HSE06 and 0.8 in r²SCAN, and up to 1.1 and 1.7 too low (MgO), and seven faces' affinities 0.3 and 0.4 eV off on average, and up to 0.9 and 1.2; the surface energy is untested."}, "notes": ["The cut shares one plane's atoms unevenly between the two sides, and a face that ends in a whole plane can have very different values.", "The cut breaks 6.2 Ag–S (2.53 Å) and 6.2 Cu–S (2.28 Å) bonds per nm², for the two new faces together.", "The slab's two sides differ, so its energy and stress are their means, and any pair of numbers is in the order of the terminations.", "The slab is bare and stoichiometric. A learned potential (PET-OMat) chose its cut and starting positions, from which r²SCAN relaxed it, with its middle held. A reconstruction may have been missed.", "The remaining notes are on the crystal's structure and ground state.", "r²SCAN puts Cu's and Ag's filled d levels too high, so such a compound's gap is typically 0.6 to 1.1 eV too narrow, and can close."], "caution": "Some of these results are doubtful; see the notes after them.", "structure": {"cell": {"a": 5.696, "c": 10.343}, "sites": [["Ag", "2a", 0, 0, 0], ["Ag", "2c", 0, 0.5, 0.25], ["Cu", "2b", 0, 0, 0.5], ["As", "2d", 0, 0.5, 0.75], ["S", "8g", 0.2045, 0.7426, 0.6251]], "relaxed_in": "r²SCAN", "starting_structure": "a calculated one from the Alexandria database", "slab": {"atoms": 32, "thickness_A": 20.7, "surface_cell": {"a": 5.7, "b": 5.7, "gamma": 90.0}}}, "values": {"mean_surface_energy_J_per_m2": 0.32, "ionisation_energy_eV": [5.12, 5.37], "electron_affinity_eV": [4.52, 4.77], "ionisation_energy_hse06_eV": [5.52, 5.79], "electron_affinity_hse06_eV": [4.18, 4.45], "mean_tensile_surface_stress_averaged_over_directions_N_per_m": 0.2, "outer_atoms_move_out_from_slab_middle_A": [{"Ag": -0.96}, {"Cu": -1.15}]}, "ground_state": {"method": "r²SCAN", "program": "dft", "energy_above_hull_meV_per_atom": 13, "magnetic_order": "none"}, "notes_on_the_results": {"notes": ["Relaxing moves Cu atoms by up to 1.1 Å, so the values are of a face that has rearranged, and may no longer end as it was cut."]}, "run_times": {"this_property": ["The learned potential PET-OMat, first guess at the structure, which DFT may not use (8 atoms): 14 s on 4 vCPUs (Intel Xeon).", "The learned potential PET-OMat, screening and relaxations of candidate slabs, 3 runs (at most 128 atoms): from 44 s (1 face) to 7.4 min (14 faces) on 16 vCPUs, summing to 9.8 min.", "r²SCAN single point, 20 runs: from 16 s (24 atoms, 25 k-points, cell with vacuum) to 2.8 min (40 atoms, 90 k-points, cell with vacuum) on 16 vCPUs (AMD EPYC), summing to 23 min.", "r²SCAN single point, 5 runs: from 21 s (24 atoms, 9 k-points, cell with vacuum) to 46 s (16 atoms, 108 k-points) on 4 vCPUs (AMD EPYC), summing to 2.4 min.", "r²SCAN relaxation in a fixed cell, 9 runs (cell with vacuum): from 26 s (24 atoms, 16 k-points, 6 steps) to 3.4 min (80 atoms, 12 k-points, 6 steps) on 16 vCPUs (AMD EPYC), summing to 14 min.", "r²SCAN single point with band energies, 3 runs (cell with vacuum): from 77 s (32 atoms, 25 k-points, bands at 38 k-points) to 4.3 min (80 atoms, 15 k-points, bands at 17 k-points) on 16 vCPUs (AMD EPYC), summing to 8.3 min.", "r²SCAN single point with band energies (8 atoms, 5×5×5 k-mesh, bands at 1 k-point): 11 s on 4 vCPUs (AMD EPYC).", "HSE06 single point with band energies (8 atoms, 5×5×5 k-mesh, bands at 3 k-points): 51 s on 16 vCPUs (AMD EPYC).", "HSE06 single point, 4 runs (cell with vacuum): from 6.0 min (24 atoms, 9 k-points) to 48 min (48 atoms, 4 k-points) on 16 vCPUs (AMD EPYC), summing to 2.1 h.", "Together these used 48 vCPU-hours.", "These runs were for 5 cuts of its faces together."]}}